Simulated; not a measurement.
{"formula": "Y8BTe4S3", "space_group": "R-3m", "property": "orbital make-up of the electronic states", "method": {"name": "r²SCAN+rVV10, with Löwdin's projections of the states", "program": "our DFT code", "known_error": "In our tests on 61 crystals, our DFT code and VASP agreed within 0.05 eV on a centre and 1 point on a share nine times in ten, but another choice of orbitals often changes a share by 10 to 60% of itself, and typically moves a centre by 0.1 eV, or by 0.3 for an early metal's d and 0.7 for a metal's p."}, "notes": ["Our DFT code projects the states on free atoms' orbitals, made orthogonal by Löwdin's method, and our own script averages over energy, so counts and shares are approximate.", "A shell's centre is the mean energy of the middle 80% of its filled states, over all its element's atoms, and its marks are the means around their 10% and 90% points. Its count includes its share of the bonds, so a formally empty shell has one too.", "Energies are from the Fermi level, and states are counted down to −17 eV. A shell may have gaps between its marks, so its centre is a mean and needn't be a level. Weight in a distant band can pull a mark far out, and the centre too.", "Densities of states are of both spins, and are converged to about 5%, except beside narrow peaks and in dips. Those at the Fermi level are averaged over about 0.1 eV, so beside a steep edge they take in its tail.", "The rest of the states lies in shells that aren't named, such as most elements' outer s, or in no orbital, as between the atoms. Most metals' empty p shells aren't projected on, so their neighbours' counts and shares take in part of that weight.", "The d shell of Y is wide enough to take in part of the neighbours' states, so its weight in the filled states and at the Fermi level can be too high.", "These states are calculated without spin–orbit coupling, which would split Te 5p."], "structure": {"cell": {"a": 8.089, "c": 20.881}, "sites": [["Y", "6c", 0, 0, 0.2641], ["Y", "18h", 0.1563, 0.8437, 0.0678], ["B", "3a", 0, 0, 0], ["Te", "3b", 0, 0, 0.5], ["Te", "9d", 0.5, 0, 0.5], ["S", "9e", 0.5, 0, 0]], "relaxed_in": "r²SCAN+rVV10", "starting_structure": "a calculated one from the Alexandria database"}, "values": {"filled_shells": {"Y 4d": {"electrons_per_atom": 2.1, "centre_eV": null, "lower_mark_eV": null, "upper_mark_eV": -0.4}, "B 2p": {"electrons_per_atom": 2.7, "centre_eV": -1.52, "lower_mark_eV": -2.2, "upper_mark_eV": -1.0}, "Te 5s": {"electrons_per_atom": 1.6, "centre_eV": -12.34, "lower_mark_eV": -12.8, "upper_mark_eV": -11.5}, "Te 5p": {"electrons_per_atom": 4.6, "centre_eV": -3.92, "lower_mark_eV": -5.4, "upper_mark_eV": -2.5}, "S 3p": {"electrons_per_atom": 4.6, "centre_eV": -5.39, "lower_mark_eV": -6.1, "upper_mark_eV": -4.2}}, "states_at_the_fermi_level_per_eV_per_atom": 0.29, "mean_states_per_eV_per_atom_in_ranges_from_the_fermi_level": {"−1.5 to 0 eV": 0.32, "−0.3 to 0 eV": 0.32, "0 to 0.3 eV": 0.33, "0 to 1.5 eV": 0.48}, "shares_at_the_fermi_level_percent": {"Y 4d": 83, "Te 5p": 6, "S 3p": 3, "B 2p": 2, "the rest": 6}, "states_at_the_fermi_level_per_eV_per_atom_of_its_element": {"Y 4d": 0.48, "B 2p": 0.09, "Te 5s": 0.004, "Te 5p": 0.067, "S 3p": 0.041}}, "ground_state": {"method": "r²SCAN+rVV10", "program": "our DFT code", "energy_above_hull_meV_per_atom": 11, "magnetic_order": "none"}, "notes_on_the_results": {"notes": ["Part of Y 4d lies far down, among the s bands, which pull its lower mark down to −9.2 eV, and can pull its centre too, which comes out at −3.28 eV, so neither is given as a value.", "Within 1.5 eV of the Fermi level the density of states, per eV and atom and averaged over about 0.1 eV, is highest (0.85) at the upper end of that range. Within 1.5 eV of the Fermi level it is lowest (0.11) at −1.10 eV."]}, "run_times": {"this_property": ["Our DFT code, r²SCAN+rVV10 single point with density of states (16 atoms, 6×6×6 k-mesh, 10×10×10 k-mesh for the density of states): 40 s on 16 vCPUs (AMD EPYC)."]}}